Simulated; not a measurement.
{"formula": "MgTe", "space_group": "Pmmn", "property": "Bader charges", "method": {"name": "r²SCAN+rVV10, with Bader's analysis of the density", "program": "our DFT code", "known_error": "In our tests on over 100 crystals, our DFT code's and VASP's mean charges of an element differed by 0.01 e in the median, and by about 0.3 e at most, in perchlorates, where our DFT code's match a calculation with all the electrons."}, "notes": ["A Bader charge is not an oxidation state: in a salt it's usually smaller, and in an alloy it also counts how the atoms share the space.", "Our own script averages the atoms' charges, and gives any maximum of the density on a bond between two like atoms of a non-metal or metalloid to those atoms.", "The values leave out spin–orbit coupling.", "The remaining notes are on the crystal's structure and ground state.", "The gap in r²SCAN+rVV10 is typically 20 to 30% too narrow, by our tests.", "With spin–orbit coupling a gap in r²SCAN+rVV10 is usually too narrow, so it needn't be nearer the real one than the gap without."], "caution": "The crystal's structure or ground state is in some doubt; see the notes after the results.", "values": {"mean_charges_e": {"Mg": 1.61, "Te": -1.61}, "mean_basin_volumes_Å3": {"Mg": 7.6, "Te": 61.8}}, "structure": {"origin_choice": 2, "cell": {"a": 4.537, "b": 14.079, "c": 6.589}, "sites": [["Mg", "2a", 0.25, 0.25, 0.0565], ["Mg", "4e", 0.25, 0.5986, 0.4511], ["Te", "2b", 0.25, 0.75, 0.1831], ["Te", "4e", 0.25, 0.0892, 0.3012]], "relaxed_in": "r²SCAN+rVV10", "starting_structure": "a calculated one from the Alexandria database"}, "ground_state": {"method": "r²SCAN+rVV10", "program": "our DFT code", "energy_above_hull_meV_per_atom": 75, "magnetic_order": "none"}, "notes_on_the_results": {"notes": ["The remaining notes are on the crystal's structure and ground state.", "The crystal lies 75 meV per atom above another structure of this formula, a measured one (COD 1538744) in space group P6_3mc."]}, "run_times": {"this_property": ["Our DFT code, r²SCAN+rVV10 single point with Bader charges (12 atoms, 100 k-points): 38 s on 4 vCPUs (AMD EPYC)."]}}